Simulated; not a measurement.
{"formula": "Zr2Ir3Pt3", "space_group": "Pmmm", "property": "electric field gradients and quadrupole couplings", "method": {"name": "r²SCAN", "program": "dft", "known_error": "These runs use's own PAW data, which differ from the ground state's."}, "notes": ["The gradients are for atoms at rest. Vzz is the tensor's principal value of largest size. A coupling is the size of eQVzz/h, for the isotope's tabulated quadrupole moment Q (Stone, IAEA, INDC(NDS)-0833, 2021). A site's number counts its element's sites in the structure's order.", "Spin–orbit coupling is left out, which can move the gradients at and beside Ir and Pt. In our tests it moved some heavy elements' by next to nothing, and Bi's in Bi₂Se₃ by over half."], "caution": "Some of these results are doubtful; see the notes after them.", "values": {"sites": {"Zr": {"Vzz_1e21_V_per_m2": 0.87, "asymmetry": 0.84, "isotope": "91Zr", "quadrupole_coupling_size_MHz": 3.7, "highest_NQR_line_MHz": 1.0}, "Ir1": {"Vzz_1e21_V_per_m2": 5.52, "asymmetry": 0.71, "Vzz_axis": "along c", "isotope": "191Ir", "quadrupole_coupling_size_MHz": 109, "highest_NQR_line_MHz": 58.8}, "Ir2": {"Vzz_1e21_V_per_m2": -5.35, "asymmetry": 0.17, "Vzz_axis": "along b", "isotope": "191Ir", "quadrupole_coupling_size_MHz": 106, "highest_NQR_line_MHz": 53.0}, "Ir3": {"Vzz_1e21_V_per_m2": 3.61, "asymmetry": 0.14, "Vzz_axis": "along c", "isotope": "191Ir", "quadrupole_coupling_size_MHz": 71.2, "highest_NQR_line_MHz": 35.7}, "Pt1": {"Vzz_1e21_V_per_m2": 6.7, "asymmetry": 0.7}, "Pt2": {"Vzz_1e21_V_per_m2": 3.78, "asymmetry": 0.57}}}, "structure": {"cell": {"a": 3.983, "b": 4.028, "c": 7.877}, "sites": [["Zr", "2q", 0, 0, 0.2464], ["Ir", "1b", 0.5, 0, 0], ["Ir", "1d", 0.5, 0, 0.5], ["Ir", "1e", 0, 0.5, 0], ["Pt", "1g", 0, 0.5, 0.5], ["Pt", "2t", 0.5, 0.5, 0.248]], "relaxed_in": "r²SCAN", "starting_structure": "a calculated one from the Alexandria database"}, "ground_state": {"method": "r²SCAN", "program": "dft", "energy_above_hull_meV_per_atom": 19, "magnetic_order": "none"}, "notes_on_the_results": {"notes": ["At Ir3, a coarser mesh of k-points changes the gradient by 7%.", "By Löwdin's projections in the DFT code, Ir1's d orbitals hold 7.98 electrons, and dxy + dx²−y² − (dxz + dyz)/2 − dz² is −0.05, with z along the axis of Vzz; Ir2's d orbitals hold 8.03 electrons, and dxy + dx²−y² − (dxz + dyz)/2 − dz² is +0.08, with z along the axis of Vzz; Ir3's d orbitals hold 7.97 electrons, and dxy + dx²−y² − (dxz + dyz)/2 − dz² is −0.07, with z along the axis of Vzz. These counts move charge from anions to cations, so they compare only between sites with like neighbours, and to about 0.03 electron. A positive imbalance makes Vzz more positive, but uneven p orbitals, which aren't counted, often outweigh it.", "The gradient at Pt1 and Pt2 is what is left of large parts that cancel.", "The gradient at Ir1, Ir2 and Ir3 is less sure than the known error says.", "At Zr, Pt1 and Pt2, a coarser mesh of k-points may change the gradient by up to a quarter, or by 0.04 × 10²¹ V/m² where it is small.", "We haven't compared a gradient at Pt1 and Pt2 with measurement, so the known error doesn't cover it.", "Where the asymmetry is near 1, Vzz's sign and axis say little."]}, "run_times": {"this_property": ["r²SCAN single point with electric field gradients (8 atoms, 3,150 k-points): 2.3 min on 4 vCPUs (Intel Xeon).", "r²SCAN single point with electric field gradients on a coarser k-mesh as a check (8 atoms, 1,452 k-points): 1.7 min on 4 vCPUs (Intel Xeon).", "r²SCAN single point (8 atoms, 700 k-points): 31 s on 4 vCPUs (AMD EPYC).", "Together these used 18 vCPU-minutes."]}}